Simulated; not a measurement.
{"material": "amorphous Sn₅₈Ga₃₅In₇ oxide", "nominal_atomic_percent": {"Ga": 12.54, "In": 2.51, "O": 64.16, "Sn": 20.79}, "how_its_cells_were_made": "The learned potential PET-MAD-S 1.6 cooled 6 melts of about 100 atoms (starting temperature 3400 to 3800 K) at 75 to 83 K/ps, with its pressure corrected to DFT's, to 45% of their starting temperature, and then to 300 K in a few ps. VASP, in r²SCAN+rVV10 without spin, then relaxed each glass's atoms and volume at 0 K. Springs kept the hot anions from pairing. So fast a quench leaves more disorder than a real glass has, and the composition may really crystallise or unmix.", "cell": "Number 1 of 6. One cell's values scatter about the glass's.", "atoms_in_the_cell": {"Ga": 13, "In": 3, "O": 66, "Sn": 21}, "structure": {"method": "A learned potential's quench, last relaxed in r²SCAN+rVV10 by our DFT code.", "cubic_cell_side_angstrom": 10.934, "positions_angstrom": {"Ga": [[6.84, 0.29, 4.14], [10.46, 8.21, 1.16], [8.63, 1.96, 2.28], [1.84, 0.98, 5.58], [6.42, 4.58, 1.01], [6.29, 9.06, 6.04], [5.59, 2.02, 0.27], [3.83, 0.27, 1.21], [4.79, 6.34, 9.82], [8.53, 10.58, 0.92], [1.14, 10.57, 0.3], [2.2, 2.67, 10.55], [10.85, 9.5, 6.83]], "In": [[3.06, 3.69, 7.27], [6.82, 6.43, 7.24], [8.28, 0.83, 7.03]], "O": [[2.22, 4.4, 0.58], [9.79, 3.49, 5.37], [9.54, 9.5, 2.16], [2.63, 6.95, 1.81], [5.6, 0.19, 0.28], [0.25, 0.11, 5.66], [4.93, 8.18, 10.18], [3.36, 10.81, 5.42], [6.26, 5.06, 5.65], [2.94, 10.13, 10.45], [3.95, 9.41, 1.81], [8.61, 1.63, 0.42], [8.68, 5.81, 4.03], [3.74, 1.83, 0.05], [4.01, 2.6, 5.42], [1.6, 9.34, 3.58], [3.05, 3.09, 2.5], [7.74, 9.68, 10.44], [6.61, 2.26, 4.34], [6.93, 9.27, 7.94], [0.96, 3.88, 6.74], [8.74, 5.46, 6.69], [10.72, 6.98, 2.51], [4.91, 5.59, 0.66], [1.5, 9.36, 7.72], [5.6, 5.27, 8.58], [1.92, 0.56, 1.69], [10.7, 5.46, 8.77], [1.32, 0.99, 9.73], [1.17, 8.75, 0.59], [7.57, 0.44, 2.39], [4.84, 4.92, 3.44], [2.81, 6.7, 9.89], [8.34, 3.64, 2.81], [5.81, 3.02, 1.83], [5.19, 7.59, 6.45], [6.99, 1.15, 8.79], [9.57, 10.4, 7.99], [8.49, 4.11, 9.06], [6.35, 3.44, 10.43], [10.31, 1.2, 2.82], [2.23, 5.36, 3.8], [2.54, 1.42, 7.26], [0.35, 6.31, 5.13], [7.67, 7.86, 5.81], [0.14, 4.03, 2.89], [7.98, 5.55, 0.92], [7.74, 6.97, 9.06], [6.32, 0.18, 6.13], [9.72, 7.75, 10.48], [3.51, 7.69, 4.3], [4.46, 10.68, 8.2], [7.71, 2.91, 6.79], [8.56, 0.1, 4.94], [10.25, 10.66, 10.82], [10.52, 5.3, 0.4], [10.36, 8.75, 5.03], [1.43, 2.33, 4.42], [2.1, 3.79, 9.11], [0.44, 2.58, 0.44], [10.01, 2.08, 8.18], [5.81, 9.58, 4.24], [9.98, 7.91, 7.45], [3.22, 5.47, 6.41], [4.83, 2.65, 7.94], [4.47, 0.72, 2.98]], "Sn": [[9.58, 5.26, 2.29], [9.45, 7.04, 5.58], [1.28, 5.39, 10.06], [3.16, 8.24, 0.35], [1.11, 2.29, 2.41], [10.23, 10.4, 3.94], [3.78, 9.67, 3.8], [4.52, 6.12, 5.15], [7.85, 4.0, 4.93], [4.64, 1.11, 6.63], [8.77, 8.73, 8.88], [1.53, 7.32, 3.67], [4.75, 2.7, 3.56], [9.94, 3.97, 7.44], [0.76, 4.3, 4.82], [9.03, 5.81, 10.04], [3.34, 5.09, 2.06], [6.66, 3.27, 8.5], [2.49, 10.76, 8.56], [6.03, 10.25, 9.45], [10.17, 1.58, 10.06]]}}, "density": {"method": "The volume that VASP's r²SCAN+rVV10 gave after the learned potential's quench.", "known_error": "It was 4% from the measured density (root mean square) in 45 oxide glasses and dense films.", "g_per_cm3": 6.1}, "thermal_conductivity": {"method": "Calculated by the harmonic theory of Allen and Feldman, in r²SCAN+rVV10 without spin, by our plane-wave PAW DFT code. That relaxed the cell's atoms again at its volume, to 0.003 eV/Å, and found its force constants by perturbation theory, at 500 eV and Γ. They were interpolated to 4×4×4 wavevectors, with the long-ranged forces of the Born charges. A mode's diffusivity sums its couplings to the others by the heat flux, and we gave that sum's delta function a Gaussian's standard deviation of 1.1 meV, which is four spacings of the lower half of the modes. The modes have Bose–Einstein statistics, and the structure is frozen at every temperature. Anharmonicity, the long free paths of sound waves, any electrons' heat and a film's interfaces are left out.", "known_error": "It usually reads low, and it failed its check on films. For about 55 bulk oxide glasses at room temperature, it gave a median 0.8 of the measured value, and 0.65 to 1.1 for eight in ten. About a quarter of those were measured as diffusivities, which we multiplied by our own heat capacities. For 19 oxide and nitride films the median was 0.8 too, but that range was 0.5 to 1.6, and it predicted the changes between one laboratory's films no better than assuming none. In–Zn and In–Ga–Zn oxides read 0.45 to 0.75, and no oxide of Hf or Zr could be checked. Other temperatures are nearly unchecked, and the cold values can be much lower still, as Si₃N₄'s was at 100 K.", "at_300_k_w_per_m_k": 0.784, "along_x_y_and_z_at_300_k_w_per_m_k": [0.797, 0.775, 0.778], "by_temperature_w_per_m_k": {"100 K": 0.406, "150 K": 0.553, "200 K": 0.657, "250 K": 0.731, "300 K": 0.784, "400 K": 0.848, "500 K": 0.884, "600 K": 0.906}}, "dielectric_response": {"method": "Perturbation theory in r²SCAN+rVV10 by our DFT code, on a shifted 2×2×2 mesh, with the ions' part from the harmonic modes at Γ. One soft mode can dominate that part in a cell.", "known_error": "These weren't themselves checked against measurements. In 356 oxide cells both constants were a median 2% above those of a method in VASP, whose static constant erred by about 25% against measured oxides. That one was 1.6 to 1.8 times too high for five of nine films with much La or Zr, and only 0.4 to 0.6 of the four highest measured constants, those of Nb₂O₅, SrTa₂O₆, LaLuO₃ and a bismuth borate.", "electronic_dielectric_constant": 4.06, "static_dielectric_constant": 15.5, "mean_born_charges_e": {"Ga": 3.0, "In": 3.37, "O": -2.05, "Sn": 4.11}}, "run_times": ["r²SCAN+rVV10 relaxation, perturbation theory with a field and Allen–Feldman sums in our DFT code (103 atoms): 714 s on 16 vCPUs (AMD EPYC)."]}